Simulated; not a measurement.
{"formula": "Sc5ZrC4", "space_group": "C2/m", "property": "magnetic ground state among collinear orders", "method": {"name": "r²SCAN", "program": "dft", "known_error": "On metals with no moment on V to Ni or in an f shell in our tests, it told rightly whether a magnet has a net moment or is an antiferromagnet in 4 of 7, gave moments to 7 of 18 that have no magnetic order, and made weak magnets' moments several times too large. Its competing phases and elements may have used any of our builds. Put on one zero, their energies agreed within 0.13 meV per atom in nine of ten, but about one magnetic run in fifty ended in another state."}, "notes": ["The moments are spins alone, and a site's is that within a sphere whose radius is about 0.4 of its atom's shortest bond.", "A label such as Sc1 counts that element's sites, in the structure's order."], "caution": "Some of these results are doubtful; see the notes after them.", "structure": {"cell": {"a": 14.475, "b": 3.331, "c": 6.69, "beta": 102.89}, "sites": [["Sc", "2a", 0, 0, 0], ["Sc", "4i", 0.3326, 0, 0.6434], ["Sc", "4i", 0.341, 0, 0.1918], ["Zr", "2c", 0, 0, 0.5], ["C", "4i", 0.1679, 0, 0.5884], ["C", "4i", 0.4995, 0, 0.7548]], "relaxed_in": "r²SCAN", "starting_structure": "a calculated one from the Alexandria database"}, "values": {"magnetic_order": "antiferromagnetic", "kind_of_order_is_decided_in_this_method": false, "net_moment_μB_per_formula_unit": 0.0, "site_moments_μB": {"Sc1": [0.09, -0.09], "Sc2": [0.05, -0.05], "Sc3": [0.03, -0.03], "C1": [0.01, -0.01], "C2": [0.01, -0.01]}, "list_of_orders": [{"order": "the ground state's order (spins opposed in all of the Sc2–Sc2 pairs at 3.18 Å, none of the Sc1–Sc1 pairs at 3.33 Å, none at 6.66 Å and all at 6.69 Å)", "energy_meV_per_magnetic_atom": -0.2}, {"order": "parallel spins", "energy_meV_per_magnetic_atom": 0}, {"order": "spins opposed in none of the Sc2–Sc2 pairs at 3.18 Å and all of the Sc2–Sc3 pairs at 4.61 Å", "energy_meV_per_magnetic_atom": 0.7}]}, "ground_state": {"method": "r²SCAN", "program": "dft", "energy_above_hull_meV_per_atom": 20}, "notes_on_the_results": {"notes": ["By their coarse meshes of k-points, the list's energies can be several meV off.", "The magnetic order is undecided, since the lowest states are too close to rank with confidence. One of them has a net moment of 1.1 μB per formula unit, and the values are for another. Spins are opposed in all of the Sc2–Sc2 pairs at 3.18 Å and in none of the Sc1–Sc1 pairs at 3.33 Å. Each spin is spread over several atoms or lies between them. The spin density's absolute value adds up to 1.33 μB per formula unit, and the moments within atomic spheres, without their signs, to 0.29. The state that counts as parallel spins has a net moment of 1.11 μB per formula unit. DFT often gives a metal weak moments that the real one lacks, so this one's may not be real.", "This is the lowest state found from 12 collinear starts. The list's distances and energies, per magnetic atom, are from rougher runs with fewer k-points, on the structure relaxed from parallel spins. With the full k-points, and relaxed only where that promised a gain, this state lies 0.9 meV per magnetic atom below parallel spins. Relaxing this order promised next to no gain, so its structure is the one to which the parallel start relaxed. Most of the moment lies outside the spheres of the atoms that count as magnetic, so these energies aren't couplings between those atoms' spins. The list leaves out the starts that lost their opposed spins, or that were compared only on other k-points, and some higher states. On the structure relaxed from parallel spins, this order lies 0.9 meV per magnetic atom below them with the full k-points, and 1.0 below them with a finer mesh. The atoms that count as magnetic here are 3/5 of the Sc."]}}